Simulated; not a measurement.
{"formula": "Na4La3AcSe8", "space_group": "R-3m", "property": "relaxed structure and formation energy", "method": {"name": "r²SCAN+rVV10", "program": "dft", "known_error": "On compounds with a large volume per atom in our tests, it missed measured formation enthalpies by 0.06 eV per atom and volumes by 1.7% on average."}, "notes": ["A learned potential took the relaxation's first steps, and DFT finished it. No distortion of lower symmetry was looked for, except any that an order of spins or orbitals brings, so the crystal may be unstable against one.", "The values with spin–orbit coupling rest on a further run, with no atom moved. All the others leave it out.", "The hull is built from a list of measured and predicted phases of these elements, in the same method. Most of those were relaxed by a learned potential and then loosely by DFT, which in a few left the potential's cell as it was.", "A label such as Na1 counts that element's sites, in the structure's order.", "The formation energy is relative to bcc Na, double hcp La, fcc Ac and trigonal Se.", "Our list of phases has no other structure of this formula, so none was compared.", "Actinium has no stable isotope, so this crystal is radioactive.", "The gap in r²SCAN+rVV10 is typically 20 to 30% too narrow, by our tests."], "caution": "Some of these results are doubtful; see the notes after them.", "values": {"formation_energy_eV_per_atom": -2.007, "energy_above_hull_meV_per_atom": 3, "cohesive_energy_eV_per_atom": 4.67, "band_gap_eV": 2.48, "density_g_per_cm3": 4.97, "volume_Å3_per_atom": 28.54, "magnetic_order": "none", "formation_energy_with_spin_orbit_eV_per_atom": -2.007, "band_gap_with_spin_orbit_eV": 2.4, "dimensions_of_bonding": 3, "is_polar": false, "nearest_neighbours_Å": {"La–Se": 3.02, "Na–Se": 3.04, "Ac–Se": 3.08}, "neighbours": {"Na1": "6 Se at 3.04 Å [NaSe₆ octahedron]", "Na2": "6 Se (2 at 3.09 and 4 at 3.10 Å) [NaSe₆ octahedron]", "La": "6 Se at 3.02 Å [LaSe₆ octahedron, angles 87 to 93°]", "Ac": "6 Se at 3.08 Å [AcSe₆ octahedron, angles 87 to 93°]", "Se1": "3 La at 3.02 Å and 3 Na at 3.09 Å", "Se2": "2 La at 3.02 Å, 3 Na (1 at 3.04 and 2 at 3.10 Å) and 1 Ac at 3.08 Å"}, "lowest_mixture_of_other_formulas": [{"formula": "NaLaSe2", "space_group": "R-3m", "share_of_atoms": 0.75, "formation_energy_eV_per_atom": -2.013, "structure_is_from": "the Materials Project"}, {"formula": "NaAcSe2", "space_group": "R-3m", "share_of_atoms": 0.25, "formation_energy_eV_per_atom": -2.0, "structure_is_by_analogy": true}], "energy_above_that_mixture_meV_per_atom": 3}, "structure": {"cell": {"a": 8.773, "c": 20.553}, "sites": [["Na", "3a", 0, 0, 0], ["Na", "9e", 0.5, 0, 0], ["La", "9d", 0.5, 0, 0.5], ["Ac", "3b", 0, 0, 0.5], ["Se", "6c", 0, 0, 0.247], ["Se", "18h", 0.1633, 0.8367, 0.0851]], "relaxed_in": "r²SCAN+rVV10", "before_relaxation": {"source": "a calculated one from the Alexandria database", "space_group": "R-3m", "cell": {"a": 8.84, "c": 20.906}, "sites": [["Na", "3a", 0, 0, 0], ["Na", "9e", 0.5, 0, 0], ["La", "9d", 0.5, 0, 0.5], ["Ac", "3b", 0, 0, 0.5], ["Se", "6c", 0, 0, 0.2453], ["Se", "18h", 0.1633, 0.8367, 0.0867]]}}, "notes_on_the_results": {"notes": ["Through its 6 Se, Na1 shares edges with 6 Na and 6 La, and corners with 6 Ac. Through its 6 Se, Na2 shares edges with 6 Na, 4 La and 2 Ac, and corners with 6 La. Through its 6 Se, La shares edges with 6 Na, 4 La and 2 Ac, and corners with 6 Na. Through its 6 Se, Ac shares edges with 6 Na and 6 La, and corners with 6 Na.", "No moments survive from a start with parallel spins.", "Whether the band gap is direct is left open, since the calculated cell is nearly 4 copies of a smaller one, whose bands it folds together."]}, "run_times": {"relaxation_and_ground_state": ["The learned potential PET-MAD, first guess at the structure, which DFT may not use (16 atoms): 13 s on 4 vCPUs (AMD EPYC).", "r²SCAN+rVV10 single point, 3 runs (16 atoms): from 47 s (16 k-points) to 1.9 min (3×3×3 k-mesh, spin-polarised) on 4 vCPUs (Intel Xeon), summing to 4.4 min.", "r²SCAN+rVV10 relaxation (16 atoms, 3×3×3 k-mesh, 6 steps): 59 s on 16 vCPUs (Intel Xeon).", "r²SCAN+rVV10 single point with band energies (16 atoms, 3×3×3 k-mesh, bands at 36 k-points): 11 s on 16 vCPUs (AMD EPYC).", "r²SCAN+rVV10 single point with band energies (16 atoms, 3×3×3 k-mesh, bands at 14 k-points): 69 s on 4 vCPUs (Intel Xeon).", "r²SCAN+rVV10+SOC single point with band energies (16 atoms, 16 k-points, bands at 10 k-points): 1.7 min on 16 vCPUs (Intel Xeon).", "Together these used 69 vCPU-minutes."]}}